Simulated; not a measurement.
{"formula": "CdGa2S4", "space_group": "I-4", "property": "relaxed structure and ground state", "method": {"name": "PBE", "program": "VASP 6.6.1", "in_general": "The crystal is relaxed with density functional theory in VASP, a plane-wave PAW code, using PBE, a GGA functional, with spin. DFT starts from a learned potential's guess (PET-MAD or PET-OMat) where that lies near the starting structure, and from the starting structure too where the guess goes far. A few collinear magnetic orders are tried wherever a moment survives, and the relaxation keeps the starting symmetry unless such an order lowers it. All this is at 0 K, for perfectly ordered crystals, without zero-point energy, spin–orbit coupling, a Hubbard U or long-range dispersion forces. VASP gives the energies, forces and stresses, and our own optimiser moves the atoms and the cell, with the stress corrected for the finite cutoff."}, "structure": {"cell": {"a": 5.64, "c": 10.375}, "sites": [["Cd", "2a", 0, 0, 0], ["Ga", "2b", 0, 0, 0.5], ["Ga", "2c", 0, 0.5, 0.25], ["S", "8g", 0.2336, 0.2281, 0.6351]], "relaxed_in": "PBE", "starting_structure": "a measured one from the Crystallography Open Database", "before_relaxation": {"space_group": "I-4", "cell": {"a": 5.576, "c": 10.074}, "sites": [["Cd", "2a", 0, 0, 0], ["Ga", "2b", 0, 0, 0.5], ["Ga", "2c", 0, 0.5, 0.25], ["S", "8g", 0.23, 0.24, 0.64]]}}, "values": {"volume_Å3_per_atom": 23.57, "density_g_per_cm3": 3.82, "formation_energy_eV_per_atom": -0.693, "band_gap_eV": 2.1, "least_direct_gap_eV": 2.1, "magnetic_order": "none"}, "measured": ["Measured at an unlisted temperature: a = 5.576 Å and c = 10.074 Å (Hahn et al., Zeitschrift für anorganische und allgemeine Chemie 279, 241, 1955; COD 1537372). The relaxed volume is 5.4% larger. In the measured cell, the relaxed fractional coordinates put every atom within 0.09 Å of its measured place."], "notes_on_the_results": {"notes": ["Relaxed CdGa₂S₄: space group I-4, 7 atoms in the primitive cell, 23.57 Å³ per atom, 3.82 g/cm³", "Neighbours: Cd has 4 S at 2.56 Å [CdS₄ tetrahedron, angles 107 to 114°]. Ga1 has 4 S at 2.31 Å [GaS₄ tetrahedron, angles 105 to 112°]. Ga2 has 4 S at 2.31 Å [GaS₄ tetrahedron, angles 105 to 118°]. S has 2 Ga at 2.31 Å (112° apart) and 1 Cd at 2.56 Å. The shortest Cd–Ga distance is 3.83 Å and Ga–Ga 3.83 Å.", "Formation energy: −0.693 eV per atom, from hcp Cd (space group P6_3/mmc), α-Ga (space group Cmce) and orthorhombic S₈ (space group Fddd).", "Magnetism: no moments survive from a start with parallel spins.", "Band gap (PBE): 2.10 eV, direct, at Γ."]}, "run_times": {"this_calculation": ["VASP, PBE single point, 2 runs (7 atoms): 15 s (32 k-points, spin-polarised, light settings) and 23 s (128 k-points) on 16 vCPUs (AMD EPYC).", "The learned potential PET-OMat, finite-difference Hessian to precondition DFT's relaxation (7 atoms): 10 s on 4 vCPUs (Intel Xeon).", "VASP, PBE relaxation (7 atoms, 32 k-points, 2 steps): 24 s on 16 vCPUs (AMD EPYC).", "VASP, PBE single point with band energies (7 atoms, 4×4×4 k-mesh, bands at 98 k-points): 35 s on 16 vCPUs (AMD EPYC).", "Together these used 27 vCPU-minutes."]}}